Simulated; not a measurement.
{"formula": "CuCdGaS3", "space_group": "Cm", "property": "electric field gradients and quadrupole couplings", "method": {"name": "r²SCAN", "program": "dft", "known_error": "In our tests on 74 crystals, 83 quadrupole couplings of various elements lay typically 10% from the measured ones, and within 25% four times in five, though small ones can be far off."}, "notes": ["The gradients are for atoms at rest. Vzz is the tensor's principal value of largest size. A coupling is the size of eQVzz/h, for the isotope's tabulated quadrupole moment Q (Stone, IAEA, INDC(NDS)-0833, 2021). A site's number counts its element's sites in the structure's order.", "The remaining notes are on the crystal's structure and ground state.", "r²SCAN puts Cu's and Ag's filled d levels too high, so such a compound's gap is typically 0.6 to 1.1 eV too narrow, and can close."], "caution": "Some of these results are doubtful; see the notes after them.", "values": {"sites": {"Cu": {"Vzz_1e21_V_per_m2": 2.07, "asymmetry": 0.51, "Vzz_axis": "at 88° to its shortest bond (to S)", "isotope": "63Cu", "quadrupole_coupling_size_MHz": 11.0, "highest_NQR_line_MHz": 5.74}, "Cd": {"Vzz_1e21_V_per_m2": -4.27, "asymmetry": 0.01}, "Ga": {"Vzz_1e21_V_per_m2": -4.93, "asymmetry": 0.28, "isotope": "69Ga", "quadrupole_coupling_size_MHz": 20.4, "highest_NQR_line_MHz": 10.3}, "S1": {"Vzz_1e21_V_per_m2": -6.48, "asymmetry": 1.0, "isotope": "33S", "quadrupole_coupling_size_MHz": 10.9, "highest_NQR_line_MHz": 6.27}, "S2": {"Vzz_1e21_V_per_m2": 6.86, "asymmetry": 0.68, "isotope": "33S", "quadrupole_coupling_size_MHz": 11.5, "highest_NQR_line_MHz": 6.19}, "S3": {"Vzz_1e21_V_per_m2": 6.28, "asymmetry": 0.26, "isotope": "33S", "quadrupole_coupling_size_MHz": 10.5, "highest_NQR_line_MHz": 5.33}}}, "structure": {"cell": {"a": 12.858, "b": 3.847, "c": 5.548, "beta": 115.39}, "sites": [["Cu", "2a", 0, 0, 0], ["Cd", "2a", 0.3311, 0, 0.3161], ["Ga", "2a", 0.6576, 0, 0.6316], ["S", "2a", 0.1493, 0, 0.8694], ["S", "2a", 0.5071, 0, 0.2275], ["S", "2a", 0.8304, 0, 0.6117]], "relaxed_in": "r²SCAN", "starting_structure": "a calculated one, made by putting other elements into a structure from the Materials Project or the Crystallography Open Database and relaxing it with the learned potential PET-OMat"}, "ground_state": {"method": "r²SCAN", "program": "dft", "energy_above_hull_meV_per_atom": 28, "magnetic_order": "none"}, "notes_on_the_results": {"notes": ["By Löwdin's projections, Cu's d orbitals hold 9.82 electrons, and dxy + dx²−y² − (dxz + dyz)/2 − dz² is 0.00, with z along the axis of Vzz. These counts move charge from anions to cations, so they compare only between sites with like neighbours, and to about 0.03 electron. A positive imbalance makes Vzz more positive, but uneven p orbitals, which aren't counted, often outweigh it.", "Where the asymmetry is near 1, Vzz's sign and axis say little."]}, "run_times": {"this_property": ["r²SCAN single point with electric field gradients (6 atoms, 320 k-points): 23 s on 4 vCPUs (AMD EPYC).", "r²SCAN single point (6 atoms, 320 k-points): 14 s on 4 vCPUs (AMD EPYC).", "Together these used 2.5 vCPU-minutes."]}}